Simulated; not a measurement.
{"formula": "Sr5Ca3Mn7TiO24", "space_group": "Cm", "property": "Bader charges", "method": {"name": "r²SCAN+U (U = 1.7 eV on Mn and 1.4 eV on Ti), with Bader's analysis of the density", "program": "our DFT code", "known_error": "In our tests on over 100 crystals, our DFT code's and VASP's mean charges of an element differed by 0.01 e in the median, and by about 0.3 e at most, in perchlorates, where our DFT code's match a calculation with all the electrons."}, "notes": ["Sites are numbered by element in the order of the structure's list, and are given only where an element's atoms differ by 0.05 e or more.", "A Bader charge is not an oxidation state: in a salt it's usually smaller, and in an alloy it also counts how the atoms share the space.", "Our own script averages the atoms' charges, and gives any maximum of the density on a bond between two like atoms of a non-metal or metalloid to those atoms.", "The remaining notes are on the crystal's structure and ground state.", "In our tests on oxides, the gap in r²SCAN with a U missed measured ones by 0.5 eV on average, and was about as often too wide as too narrow.", "r²SCAN+U can choose the wrong magnetic order, or give one to a crystal that really has none."], "caution": "The crystal's structure or ground state is in some doubt; see the notes after the results.", "values": {"mean_charges_e": {"Sr": 1.61, "Ca": 1.63, "Mn": 2.02, "Ti": 2.36, "O": -1.23}, "charges_of_unlike_sites_e": {"O1": -1.24, "O2": -1.28, "O3": -1.2, "O4": -1.23, "O5": -1.19, "O6": -1.27, "O7": -1.21, "O8": -1.22, "O9": -1.21, "O10": -1.23, "O11": -1.23, "O12": -1.22, "O13": -1.27, "O14": -1.23}, "mean_basin_volumes_Å3": {"Sr": 14.5, "Ca": 11.3, "Mn": 6.5, "Ti": 6.5, "O": 11.5}}, "structure": {"cell": {"a": 10.766, "b": 10.693, "c": 7.545, "beta": 90.01}, "sites": [["Sr", "2a", 0, 0, 0], ["Sr", "2a", 0.0001, 0, 0.4978], ["Sr", "2a", 0.5023, 0, 0.4974], ["Sr", "4b", 0.249, 0.2519, 0.4974], ["Ca", "2a", 0.5002, 0, 1.0001], ["Ca", "4b", 0.2512, 0.2521, 1.0003], ["Mn", "2a", 0.2508, 0, 0.246], ["Mn", "2a", 0.7488, 0, 0.2455], ["Mn", "2a", 0.7488, 0, 0.7517], ["Mn", "4b", 0.5007, 0.249, 0.2455], ["Mn", "4b", 0.5008, 0.2491, 0.7519], ["Ti", "2a", 0.251, 0, 0.7525], ["O", "2a", 0.2307, 0, 0.0027], ["O", "2a", 0.2701, 0, 0.494], ["O", "2a", 0.7226, 0, 0.9986], ["O", "2a", 0.769, 0, 0.4981], ["O", "4b", 0.0295, 0.2511, 0.9988], ["O", "4b", 0.1233, 0.127, 0.7314], ["O", "4b", 0.1244, 0.3756, 0.2666], ["O", "4b", 0.1253, 0.1253, 0.268], ["O", "4b", 0.1245, 0.3756, 0.7294], ["O", "4b", 0.3718, 0.3723, 0.2211], ["O", "4b", 0.3718, 0.3724, 0.7763], ["O", "4b", 0.3761, 0.125, 0.214], ["O", "4b", 0.3781, 0.1268, 0.7778], ["O", "4b", 0.4802, 0.2489, 0.4976]], "relaxed_in": "r²SCAN+U (U = 1.7 eV on Mn and 1.4 eV on Ti)", "starting_structure": "a calculated one from the Alexandria database"}, "ground_state": {"method": "r²SCAN+U", "program": "our DFT code", "energy_above_hull_meV_per_atom": 38, "magnetic_order": "ferrimagnetic", "kind_of_order_is_decided_in_this_method": false}, "notes_on_the_results": {"notes": ["The remaining notes are on the crystal's structure and ground state.", "The magnetic order is undecided, since the lowest states are too close to rank with confidence.", "In rougher runs, whose k-points may differ, another magnetic order lies only 1.9 meV per Mn above the one that is given, and has a gap in r²SCAN+U that is about 0.3 eV narrower."]}, "run_times": {"this_property": ["Our DFT code, r²SCAN+U single point with Bader charges (40 atoms, 96 k-points, spin-polarised): 2.5 min on 16 vCPUs (AMD EPYC)."]}}